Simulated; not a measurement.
{"formula": "Sc3Mg12Ag", "space_group": "P4/mmm", "property": "orbital make-up of the electronic states", "method": {"name": "r²SCAN, with Löwdin's projections of the states", "program": "our DFT code", "known_error": "In our tests on 61 crystals, our DFT code and VASP agreed within 0.05 eV on a centre and 1 point on a share nine times in ten, but another choice of orbitals often changes a share by 10 to 60% of itself, and typically moves a centre by 0.1 eV, or by 0.3 for an early metal's d and 0.7 for a metal's p."}, "notes": ["Our DFT code projects the states on free atoms' orbitals, made orthogonal by Löwdin's method, and our own script averages over energy, so counts and shares are approximate.", "A shell's centre is the mean energy of the middle 80% of its filled states, over all its element's atoms, and its marks are the means around their 10% and 90% points. Its count includes its share of the bonds, so a formally empty shell has one too.", "Energies are from the Fermi level, and states are counted down to −12 eV, or −17 for Sc 3d. A shell may have gaps between its marks, so its centre is a mean and needn't be a level. Weight in a distant band can pull a mark far out, and the centre too.", "Densities of states are of both spins, and are converged to about 5%, except beside narrow peaks and in dips. Those at the Fermi level are averaged over about 0.1 eV, so beside a steep edge they take in its tail.", "The d shell of Sc is wide enough to take in part of the neighbours' states, so its weight in the filled states and at the Fermi level can be too high."], "caution": "Some of these results are doubtful; see the notes after them.", "values": {"filled_shells": {"Sc 3d": {"electrons_per_atom": 2.3, "centre_eV": -0.87, "lower_mark_eV": -2.6, "upper_mark_eV": -0.1}, "Ag 4d": {"electrons_per_atom": 9.9, "centre_eV": -5.27, "lower_mark_eV": -5.5, "upper_mark_eV": -4.8}}, "states_at_the_fermi_level_per_eV_per_atom": 0.55, "mean_states_per_eV_per_atom_in_ranges_from_the_fermi_level": {"−1.5 to 0 eV": 0.56, "−0.3 to 0 eV": 0.65, "0 to 0.3 eV": 0.45, "0 to 1.5 eV": 0.55}, "shares_at_the_fermi_level_percent": {"Sc 3d": 52, "the rest": 48}, "states_at_the_fermi_level_per_eV_per_atom_of_its_element": {"Sc 3d": 1.52, "Ag 4d": 0.032}}, "structure": {"cell": {"a": 4.53, "c": 17.267}, "sites": [["Sc", "1a", 0, 0, 0], ["Sc", "2g", 0, 0, 0.2587], ["Mg", "1c", 0.5, 0.5, 0], ["Mg", "1d", 0.5, 0.5, 0.5], ["Mg", "2h", 0.5, 0.5, 0.2626], ["Mg", "4i", 0, 0.5, 0.1299], ["Mg", "4i", 0, 0.5, 0.389], ["Ag", "1b", 0, 0, 0.5]], "relaxed_in": "r²SCAN", "starting_structure": "a calculated one from the Alexandria database"}, "ground_state": {"method": "r²SCAN", "program": "our DFT code", "energy_above_hull_meV_per_atom": 18, "magnetic_order": "antiferromagnetic"}, "notes_on_the_results": {"notes": ["Within 1.5 eV of the Fermi level the density of states, per eV and atom and averaged over about 0.1 eV, is highest (0.73) at −0.30 eV. Within 1.5 eV of the Fermi level it is lowest (0.41) at +0.25 eV.", "The rest of the states lies in shells that aren't named, such as most elements' outer s, or in no orbital, as between the atoms. At the Fermi level it is so large that the named shells are a poor description. Most metals' empty p shells aren't projected on, so their neighbours' counts and shares take in part of that weight.", "The remaining notes are on the crystal's structure and ground state.", "Only some starts reach its moments, and DFT often gives such a metal moments that the real one lacks, so this one's may not be real."]}, "run_times": {"this_property": ["Our DFT code, r²SCAN single point with density of states (32 atoms, 108 k-points, 400-point k-mesh for the density of states, spin-polarised): 2.9 min on 16 vCPUs (AMD EPYC)."]}}